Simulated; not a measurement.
{"formula": "AgCuZnSnTe4", "space_group": "I-4", "property": "point defect", "of": {"defect": "Al on Zn's site"}, "method": {"name": "HSE06 supercell at one k-point, with the atoms held where r²SCAN+rVV10 left them after a search in PBEsol, and corrected for its size", "program": "VASP 6.6.1, with our DFT code for the band gap and the permittivities, and pydefect 0.10.1 for the correction", "known_error": "Twenty donors' levels were 0.13 eV from measured ones on average, but the eight deeper than 0.1 eV were 0.3 off and the worst 1.2; those tests had no host whose gap r²SCAN closes."}, "notes": ["Charges from +1 to −1 were calculated, in a supercell of 48 atoms whose images lie 11.6 Å apart. There, at one mean-value k-point, away from Γ, VASP relaxed ten defect structures with PBEsol, and then, with r²SCAN+rVV10, the best at each charge that the defect held. A relaxation stops, often at its first step in the second functional, once it is predicted to gain under 4 meV more in the first or 8 meV in the second, and that gain is counted. One that runs out of steps may have up to 50 meV left. The size correction (after Kumagai and Oba) uses a static permittivity of 10.8 to 11.4 by axis, from our DFT code's perturbation theory with r²SCAN. That functional gives this crystal next to no gap, so the permittivity is a rough one, from a coarse k-mesh that avoids the points of high symmetry, and with the response to a field in HSE06.", "A shallow level's depth isn't the hybrid's own, since the model takes its mass and permittivity from the study in r²SCAN.", "The remaining notes are on the crystal's structure and ground state.", "r²SCAN+rVV10 puts Cu's and Ag's filled d levels too high, so such a compound's gap is typically 0.6 to 1.1 eV too narrow, and can close."], "caution": "Some of these results are doubtful; see the notes after them.", "structure": {"cell": {"a": 6.198, "c": 12.423}, "sites": [["Ag", "2a", 0, 0, 0], ["Cu", "2b", 0, 0, 0.5], ["Zn", "2c", 0, 0.5, 0.25], ["Sn", "2d", 0, 0.5, 0.75], ["Te", "8g", 0.2263, 0.2468, 0.3807]], "relaxed_in": "r²SCAN+rVV10", "starting_structure": "a calculated one from the Open Quantum Materials Database"}, "values": {"host_band_gap_eV": 0.44, "stable_charges": [1, 0], "transition_levels": [{"charges": "+1/0", "above_valence_band_eV": 0.44, "below_conduction_band_eV": 0.0, "kind": "shallow donor"}]}, "ground_state": {"method": "r²SCAN+rVV10", "program": "our DFT code", "energy_above_hull_meV_per_atom": 26, "magnetic_order": "none"}, "notes_on_the_results": {"notes": ["VASP then ran HSE06 on two of the defect's structures and on the perfect cell, with the atoms held. Those are the states that were stable in r²SCAN or might become so, and the hybrid hasn't tested any other charge. The valence-band top is the perfect cell's highest level, moved by r²SCAN's step from its k-point to the true top, and the gap of 0.4 eV is HSE06's by our DFT code. Spin–orbit coupling is left out, and may narrow that gap by up to a few tenths of an eV.", "As the Fermi level rises through the gap, the defect's charge goes from +1 to 0. (+1/0) is shallow: no deeper state of its electron was found, and a hydrogen-like model with a calculated band mass of 0.088 free-electron masses binds it by under 0.01 eV. No negative state was found to be stable in the gap.", "Counting from the valence-band top, the study from r²SCAN+rVV10's energies, in the same gap, has (+1/0) shallow, under 0.01 eV from the conduction-band bottom by a hydrogen-like model.", "At a charge of +1, it has 4 Te at 2.67 Å, where Zn had 4 Te at 2.66 Å.", "In HSE06 some of the charge is in a band at a charge of 0, so that state is left out.", "At a charge of −1 the extra electrons spread widely from each of the search's usual starting structures that settled in PBEsol, whose conduction band lies too low. So four distorted starting structures were relaxed again at a k-point where that band lies 0.23 eV higher. None gave a settled structure with those electrons localised in the gap. A DX centre isn't ruled out.", "These further numbers aren't settled. A state at a charge of 0 isn't counted, since some of the charge is in a band. If it is counted, then by HSE06's own states, at +1 and 0, (+1/0) lies 0.27 eV inside the conduction band. The energy of so spread an electron depends on the cell. At its one k-point, the perfect crystal's lowest empty level lies 0.63 eV above the conduction-band bottom, and the electron gains up to 0.09 eV by exchange with itself.", "With so narrow a gap in r²SCAN the bands are far from parabolic, so the band mass is rough, and so is a shallow level's depth. Only the nearest neighbours are listed, so longer bonds may be left out.", "In r²SCAN+rVV10 the crystal's bands meet or nearly do, so its step to the valence-band top is rough."]}, "run_times": {"this_property": ["Our DFT code, r²SCAN single point, 2 runs (8 atoms): 9 s (36 k-points) and 49 s (432 k-points) on 4 vCPUs (Intel Xeon).", "Our DFT code, r²SCAN single point with band energies, 3 runs (8 atoms): from 30 s (75 k-points, bands at 4 k-points) to 54 s (200 k-points, bands at 143 k-points) on 4 vCPUs, summing to 1.9 min.", "Our DFT code, r²SCAN single point with band energies (8 atoms, 200 k-points, bands at 476 k-points): 4 s on one H100 GPU.", "Our DFT code, HSE06 single point with band energies, 2 runs (8 atoms, 75 k-points): 65 s (bands at 3 k-points) and 1.9 min (bands at 2 k-points) on 16 vCPUs (AMD EPYC).", "Our DFT code, HSE06 single point (8 atoms, 75 k-points): 60 s on 16 vCPUs (Intel Xeon 6975P-C).", "Our DFT code, r²SCAN DFPT permittivity and Born charges with their ground state, stopped by an error (8 atoms, 32 k-points): 14 s on 16 vCPUs (AMD EPYC).", "Our DFT code, HSE06 DFPT permittivity and Born charges with their ground state (8 atoms, 32 k-points): 26 min on 16 vCPUs (Intel Xeon 6975P-C).", "Our DFT code, r²SCAN DFPT Γ-point phonons with their ground state (8 atoms, 32 k-points): 63 min on 4 vCPUs (Intel Xeon 6975P-C).", "pydefect, finite-size charge corrections, 10 runs: 2 to 3 s each on 4 vCPUs, summing to 29 s.", "Its runs, timed or not, include those on the perfect crystal, and the semilocal search for the defect's structures."]}}